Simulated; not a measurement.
{"formula": "ScAl7N8", "space_group": "Cm", "property": "Seebeck coefficient against doping and temperature", "of": {"carriers": "electrons"}, "method": {"name": "Boltzmann equation at a constant relaxation time, on HSE06's bands with spin–orbit coupling, as our own script fitted them to its levels and r²SCAN's", "program": "The DFT code and BoltzTraP2 26.3.1"}, "notes": ["BoltzTraP2 interpolated the bands from 247 k-points that symmetry leaves distinct, and misses further points near the edges by about 3 meV.", "Each mass is that of one parabolic band with as many electrons and the same conductivity or Seebeck coefficient.", "The values without an axis are for grains of all orientations side by side. In so low a symmetry the axes are the conductivity's principal ones, which are found anew at each doping and temperature.", "While one sign of carrier conducts, the coefficient depends on how the relaxation time changes with energy, and not on its length. The second set of values has scattering in proportion to the density of states, which in doped crystals missed measurements by more, nearly always falling short, and sometimes had the wrong sign.", "Doping only moves the Fermi level in the static crystal's bands, which is crude at 10²¹ per cm³. Phonon drag and polarons are left out, and whether the crystal can be so doped or so heated isn't calculated.", "The remaining notes are on the crystal's structure and ground state.", "The gap in r²SCAN is typically 20 to 30% too narrow, by our tests."], "caution": "Some of these results are doubtful; see the notes after them.", "values": {"net_doping_per_cm3": [1e+18, 1e+19, 1e+20, 1e+21], "seebeck_coefficient_microvolt_per_K": {"300 K": [-340, -158, -43, null], "600 K": [-434, -242, -94, null], "900 K": [-503, -309, -153, -101]}, "seebeck_coefficient_with_scattering_by_density_of_states_microvolt_per_K": {"300 K": [-291, -117, -19, null], "600 K": [-380, -191, -35, null], "900 K": [-432, -238, -63, 55]}, "seebeck_coefficient_by_axis_microvolt_per_K": {"best conducting": {"300 K": [-340, -158, -43, null], "600 K": [-434, -242, -94, null], "900 K": [-504, -311, -157, -114]}, "second": {"300 K": [-340, -158, -42, null], "600 K": [-434, -242, -93, null], "900 K": [-502, -308, -151, -98]}, "third": {"300 K": [-340, -158, -44, null], "600 K": [-434, -242, -95, null], "900 K": [-502, -308, -150, -87]}}, "conductivity_over_relaxation_time_1e18_per_ohm_m_s": {"300 K": [0.09, 0.88, 8.1, null], "600 K": [0.086, 0.85, 7.6, null], "900 K": [0.078, 0.77, 6.6, 34]}, "conductivity_over_relaxation_time_by_axis_1e18_per_ohm_m_s": {"best conducting": {"300 K": [0.092, 0.9, 8.3, null], "600 K": [0.087, 0.86, 7.7, null], "900 K": [0.079, 0.78, 6.8, 38]}, "second": {"300 K": [0.091, 0.89, 8.2, null], "600 K": [0.086, 0.85, 7.7, null], "900 K": [0.078, 0.77, 6.6, 33]}, "third": {"300 K": [0.088, 0.87, 8.0, null], "600 K": [0.084, 0.83, 7.5, null], "900 K": [0.076, 0.75, 6.5, 31]}}, "fermi_level_above_the_conduction_band_bottom_eV": {"300 K": [-0.04, 0.04, 0.24, null], "600 K": [-0.13, 0.0, 0.22, null], "900 K": [-0.25, -0.06, 0.17, 0.48]}, "conductivity_mass_in_electron_masses": {"300 K": [0.31, 0.32, 0.35, null], "600 K": [0.33, 0.33, 0.37, null], "900 K": [0.36, 0.37, 0.42, 0.83]}, "seebeck_mass_in_electron_masses": {"300 K": [0.3, 0.31, 0.31, null], "600 K": [0.31, 0.32, 0.36, null], "900 K": [0.36, 0.37, 0.45, 1.2]}, "highest_power_factor_over_relaxation_time_1e10_W_per_m_K2_s": {"300 K": 4.5, "600 K": 18, "900 K": 35}, "doping_at_that_power_factor_per_cm3": {"300 K": 7e+20, "600 K": 8e+20, "900 K": 1e+21}, "seebeck_coefficient_at_that_power_factor_microvolt_per_K": {"300 K": -38, "600 K": -72, "900 K": -101}, "with_a_coefficient_of_at_least_100_microvolt_per_K": {"highest_power_factor_over_relaxation_time_1e10_W_per_m_K2_s": {"300 K": 2.3, "600 K": 6.7}, "doping_at_that_power_factor_per_cm3": {"300 K": 2e+19, "600 K": 8e+19}, "seebeck_coefficient_at_that_power_factor_microvolt_per_K": {"300 K": -126, "600 K": -102}}, "gap_of_these_bands_eV": 5.35}, "structure": {"cell": {"a": 10.037, "b": 6.321, "c": 7.426, "beta": 132.42}, "sites": [["Sc", "2a", 0, 0, 0], ["Al", "2a", 0.0914, 0, 0.6677], ["Al", "2a", 0.5068, 0, 0.0055], ["Al", "2a", 0.5827, 0, 0.6645], ["Al", "4b", 0.2544, 0.253, 0.5017], ["Al", "4b", 0.3413, 0.2476, 0.1728], ["N", "2a", 0.2063, 0, 1.0004], ["N", "2a", 0.2828, 0, 0.6683], ["N", "2a", 0.7004, 0, 0.0034], ["N", "2a", 0.762, 0, 0.6476], ["N", "4b", 0.0329, 0.2643, 0.1804], ["N", "4b", 0.4455, 0.2523, 0.5033]], "relaxed_in": "r²SCAN", "starting_structure": "an ordered model of a disordered alloy, made by putting other elements into a structure from the Materials Project or the Crystallography Open Database and relaxing it with the learned potential PET-OMat"}, "ground_state": {"method": "r²SCAN", "program": "dft", "energy_above_hull_meV_per_atom": 84, "magnetic_order": "none"}, "notes_on_the_results": {"notes": ["The bands are r²SCAN's, corrected by a fit to HSE06's own levels at 57 k-points. Near the edges the fit misses a point that is left out of it by about 6 meV, on average.", "The bands have a gap of 5.35 eV, against a gap of 4.64 eV in r²SCAN with spin–orbit coupling.", "Within 0.3 eV of their bottom, the conduction bands have minima at Γ (one valley).", "A null Seebeck coefficient at one doping is where the Fermi level would lie over 0.5 eV beyond the gap, which wasn't calculated.", "The highest power factor is sought among the dopings of 10¹⁷ to 10²¹ per cm³ that give the coefficient the carriers' own sign, and leave the Fermi level within 0.5 eV of the gap. At 300, 600 and 900 K it is still rising at one of those limits. At 300 and 600 K its coefficient is under 100 μV/K in size, so the carriers' own conduction of heat would leave a poor thermoelectric."], "on_the_method": {"known_error": "In our only tests with gaps over 1 eV in r²SCAN, on three oxides and TiCoSb, whose gaps reach 2.2 eV, it fell short of all 14 measured coefficients, typically by a third."}}, "run_times": {"this_property": ["r²SCAN+SOC single point with band energies, 6 runs (16 atoms, 63 k-points): from 9 s (bands at 14 k-points) to 28 s (bands at 96 k-points) on 16 vCPUs, summing to 2.0 min.", "Gaussian-process model of a hybrid's correction to the bands, 3 runs: 2 to 4 s each on 4 vCPUs, summing to 9 s.", "HSE06+SOC single point with band energies, 2 runs (16 atoms, 32 k-points, light settings): 2.7 min (bands at 24 k-points) and 3.2 min (bands at 19 k-points) on 16 vCPUs.", "BoltzTraP2, band interpolation and Boltzmann transport (16 atoms, 32 bands, 247 irreducible k-points): 20 s on 4 vCPUs (AMD EPYC).", "BoltzTraP2, band interpolation and search for valleys (16 atoms, 32 bands, 247 irreducible k-points): 6 s on 4 vCPUs (AMD EPYC).", "Together these used 2.1 vCPU-hours."]}}